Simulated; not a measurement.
{"property": "core-level binding energies and their shifts (XPS)", "surface": "Ge(100)-(2×1), with one OH and one H on each dimer, and every OH on the same side of the row", "species": "ZnEt2 (diethylzinc), after a reaction on the surface. It is split into C2H6OZn (with OH from the slab, bonded to the surface's O) and C2H5 (bonded to the surface's Ge). Within the adsorbate 1 Zn–C bond opened. Within the slab 1 Ge–O bond opened.", "structure_from": "r²SCAN+rVV10 in our DFT code relaxed it, after a search with a learned potential. That search was for the whole adsorbate and met this product on the way, so other products may lie lower, and the barrier to it wasn't calculated. In that functional it lies at -1.57 eV from the clean slab and the free adsorbate.", "series": ["Core levels of the products of the adsorption of ZnEt2 on Ge(100), changing how the surface is ended"], "slab": "The slab was cut from the bulk crystal, with 7 atomic layers and an H-capped back. The lowest 2 layers and their H are held. The best arrangements from annealing with the learned potential PET-MAD-S were at most 0.01 eV lower in DFT. Here its cell has 56 Ge, 34 H, 4 O, Zn and 4 C in all, on 1.28 nm², which makes 0.78 of the added species per nm².", "definition": "A binding energy is the energy that takes one electron out of that atom's core shell, with the other electrons relaxed and the nuclei held, as in the main line of an X-ray photoelectron spectrum (XPS). It counts from the clean face's vacuum level, with the substrate's own lines held where they are on the clean face, as spectra are aligned in practice. A measured spectrum counts from the sample's Fermi level, and so lies several eV lower, so it's the distances between the lines here, the substrate's included, that compare with one. A shift is this line less the other, so that a positive one is a higher binding energy. Its initial-state part is the change in the depth of the shell's Kohn–Sham level without a hole, and its final-state part is the rest, which is negative where the hole is better screened. Satellites, multiplets and vibrations are left out.", "method": "Plane-wave PAW DFT in VASP 6.6.1, in r²SCAN, HSE06 and PBEsol, all on that one structure, with a cutoff of 450 eV, real-space projectors, Gaussian smearing of 0.05 eV, a shifted 2×2 mesh, and the Coulomb kernel cut off across the vacuum. The PAW files are Ge_d, H, O, Zn and C. Each energy is the difference of two self-consistent total energies, with and without the hole (ΔSCF). The hole is spherical and has no spin, and the rest of the core is frozen. The runs have no spin. The electron leaves the slab. Our own classical correction turns the thin slab, with a hole in every cell, into a thick solid with one hole. It treats the hole as a charge in a layered dielectric (after Komsa and Pasquarello, Phys. Rev. Lett. 110, 095505, 2013), whose permittivity is the slab's own answer to a field in r²SCAN. With a hole the bands' fillings are held, with few or no empty bands, so VASP's warnings of too few bands and of their order are expected. The energy is minimised until a step gains under 3 meV, or for at most 16 steps (twice, if those still gain over 30), in PBEsol from the ground state's orbitals, and then in each other functional from the last one's. That aims at the state which grows out of the ground state, though where the hole pulls an empty level down, electrons can drift into it. Ge's 3d shell is in the valence, so a hole in its 3p shell stands in for one in 3d. HSE06 took one point of that mesh, plus r²SCAN's change from there to the whole mesh. Charges are Bader's, from critic2, and count the hole's own. They're only a rough guide to a shift, since a hole makes its atom's basin swell, and the border between two atoms of one element moves easily. So a species' gain of Bader electrons overstates what the hole draws from the slab, most of all where its atom is bonded to the surface. A bond here is a distance within about 0.4 Å of the sum of two covalent radii.", "scale": "The calculation gives only differences, so each functional is made to match one measured line of each element, which no shift depends on: Zn 2p3/2 at 1021.8 eV from the Fermi level in zinc (as given by the X-Ray Data Booklet), with HSE06 made to match r²SCAN on ZnMe2 gas instead; C 1s at 290.84 eV in CH4 gas (as given by Wang and Chong, 2025); Ge 3d5/2 at 36.85 eV in GeH4 gas (our estimate from the unresolved doublet's 36.9 eV in Perry and Jolly, 1973, on a later calibration); O 1s at 539.9 eV in H2O gas (as given by Ozaki et al., 2016). ", "known_errors": "Our lab check was on bare and ended faces of Si, Ge, diamond and SiC, small organic molecules on Si and Ge, and bare III–V faces. r²SCAN missed 31 measured shifts between two lines of one element in one sample by 0.12 eV on average, or 25% of their mean size (HSE06 by 0.12 eV and PBEsol by 0.14 eV), and by 0.6 at most, and had the right sign in 24 of the 25 of 0.2 eV or more. It missed 6 distances between lines of unlike elements by 0.17 eV on average, or 0.06% (HSE06 by 0.16 eV and PBEsol by 0.24 eV), and by 0.3 at most. In a change of those from one species or surface to another it missed by 0.23 eV, or 25% of the changes' mean size. That met our own marks. It had no case like this one, with such a species on this sort of substrate, so these values' errors may be larger. The scale of Zn is set in a metallic crystal, and carries over to other materials less well. On such scales r²SCAN's binding energies of gases were off from measurements by -0.1 to +0.1 eV for Sn, -1.2 to -0.3 eV for Ti, -1.1 to -0.3 eV for Cr, +0.3 to +0.4 eV for Fe and +0.2 to +0.9 eV for Co (at most 0.3%), and no other element was tested. A distance between such a line and another element's has that error too, and shifts between like compounds should be surer. On the molecules by which we chose the PAW files, r²SCAN's shifts differed on average from those of all-electron PySCF, whose whole core relaxes, by 0.14 eV for Zn (6%; 3 molecules; 0.29 eV in the final-state part alone), 0.05 eV for C (1%; 10 molecules; 0.03 eV in the final-state part alone), 0.04 eV for Ge (1%; 5 molecules; 0.10 eV in the final-state part alone) and 0.03 eV for O (2%; 8 molecules; 0.05 eV in the final-state part alone). In tests on a few insulators and semiconductors, a line moved by 0.03 eV on average and 0.16 at most with the holes twice as far apart, at the same coverage (21 holes, in PBEsol); by 0.03 eV on average and 0.10 at most with a thicker slab (9 holes, in PBEsol); by 0.01 eV on average and 0.08 at most with a finer k-mesh (15 holes, in PBEsol); by 0.03 eV on average and 0.13 at most with a cutoff of 600 eV and exact projectors (9 holes, in r²SCAN). No shift of a surface species from a free molecule was checked against measurements, and such a one also has the error of the face's vacuum level. The lines are for this coverage, and include the field of the species in the other cells. In three PBEsol tests outside metals, a quarter of the coverage moved a line by 0.14 to 0.37 eV, or 14 to 27% of the species' change to the vacuum level. A line also depends on its structure: bonds 0.02 Å shorter moved one molecule's Hf 4f by 0.22 eV.", "substrate": {"about": "Its own lines are of a hole on one atom near the clean slab's middle, which is only 6 Å under its outermost atoms, moved by their initial-state shifts to the mean of that element's atoms there.", "binding_energy_eV": {"Ge 3d5/2": {"r²SCAN": 33.84, "HSE06": 33.95, "PBEsol": 33.87}}, "standard_deviation_of_those_atoms'_levels_in_r²SCAN_eV": {"Ge": 0.11}, "electronic_permittivity_in_the_slab's_middle_in_r²SCAN": 14.9, "change_of_the_vacuum_level_from_the_clean_face's_in_r²SCAN_eV": -0.24}, "lines": [{"line": "Zn 2p3/2", "atom": "Zn1", "which_is": "Zn in C2H5Zn, bonded to C, and to 2 O of the surface", "atoms_like_it_with_itself": 1, "bond_lengths_ang": {"C": [1.93], "surface O": [1.84, 2.14]}, "height_over_the_clean_face's_outermost_heavy_atom_ang": 0.6, "binding_energy_eV": {"r²SCAN": 1026.47, "HSE06": 1026.52, "PBEsol": 1026.39}, "shifts": [{"from": "free ZnEt2's Zn bonded to 2 C", "eV": {"r²SCAN": -1.95, "HSE06": -1.89, "PBEsol": -1.98}, "initial-state_part_in_r²SCAN_eV": -0.5, "final-state_part_in_r²SCAN_eV": -1.45}], "in_r²SCAN": {"bader_charge_without_and_with_the_hole_e": [0.99, 1.55], "species'_gain_of_bader_electrons_with_the_hole": 0.25, "correction_for_the_hole's_images_already_included_eV": 2.74}}, {"line": "C 1s", "atom": "C2", "which_is": "C in C2H5, bonded to 2 H and C, and to Ge of the surface", "atoms_like_it_with_itself": 1, "bond_lengths_ang": {"H": [1.09, 1.09], "C": [1.52], "surface Ge": [1.98]}, "height_over_the_clean_face's_outermost_heavy_atom_ang": 0.4, "binding_energy_eV": {"r²SCAN": 288.69, "HSE06": 288.75, "PBEsol": 288.73}, "shifts": [{"from": "free ZnEt2's C bonded to 2 H, C and Zn", "eV": {"r²SCAN": -0.77, "HSE06": -0.72, "PBEsol": -0.89}, "initial-state_part_in_r²SCAN_eV": 1.21, "final-state_part_in_r²SCAN_eV": -1.98}], "in_r²SCAN": {"bader_charge_without_and_with_the_hole_e": [-0.31, -1.19], "species'_gain_of_bader_electrons_with_the_hole": 0.48, "correction_for_the_hole's_images_already_included_eV": 2.6}}, {"line": "C 1s", "atom": "C3", "which_is": "C in C2H5Zn, bonded to 2 H, C and Zn", "atoms_like_it_with_itself": 1, "bond_lengths_ang": {"H": [1.09, 1.1], "C": [1.53], "Zn": [1.93]}, "height_over_the_clean_face's_outermost_heavy_atom_ang": 2.1, "binding_energy_eV": {"r²SCAN": 288.35, "HSE06": 288.36, "PBEsol": 288.5}, "shifts": [{"from": "free ZnEt2's C bonded to 2 H, C and Zn", "eV": {"r²SCAN": -1.11, "HSE06": -1.11, "PBEsol": -1.12}, "initial-state_part_in_r²SCAN_eV": 0.23, "final-state_part_in_r²SCAN_eV": -1.34}], "in_r²SCAN": {"bader_charge_without_and_with_the_hole_e": [-0.28, -1.11], "species'_gain_of_bader_electrons_with_the_hole": 0.21, "correction_for_the_hole's_images_already_included_eV": 3.02}}, {"line": "C 1s", "atom": "C4", "which_is": "C in C2H5, bonded to 3 H and C", "atoms_like_it_with_itself": 1, "bond_lengths_ang": {"H": [1.09, 1.09, 1.09], "C": [1.52]}, "height_over_the_clean_face's_outermost_heavy_atom_ang": 1.3, "binding_energy_eV": {"r²SCAN": 289.19, "HSE06": 289.21, "PBEsol": 289.15}, "shifts": [{"from": "free ZnEt2's C bonded to 3 H and C", "eV": {"r²SCAN": -1.18, "HSE06": -1.16, "PBEsol": -1.26}, "initial-state_part_in_r²SCAN_eV": 0.44, "final-state_part_in_r²SCAN_eV": -1.62}], "in_r²SCAN": {"bader_charge_without_and_with_the_hole_e": [0.0, -1.13], "species'_gain_of_bader_electrons_with_the_hole": 0.26, "correction_for_the_hole's_images_already_included_eV": 2.81}}, {"line": "C 1s", "atom": "C5", "which_is": "C in C2H5Zn, bonded to 3 H and C", "atoms_like_it_with_itself": 1, "bond_lengths_ang": {"H": [1.09, 1.09, 1.1], "C": [1.53]}, "height_over_the_clean_face's_outermost_heavy_atom_ang": 1.7, "binding_energy_eV": {"r²SCAN": 289.06, "HSE06": 289.07, "PBEsol": 289.07}, "shifts": [{"from": "free ZnEt2's C bonded to 3 H and C", "eV": {"r²SCAN": -1.31, "HSE06": -1.31, "PBEsol": -1.34}, "initial-state_part_in_r²SCAN_eV": 0.12, "final-state_part_in_r²SCAN_eV": -1.43}], "in_r²SCAN": {"bader_charge_without_and_with_the_hole_e": [0.01, -1.1], "species'_gain_of_bader_electrons_with_the_hole": 0.14, "correction_for_the_hole's_images_already_included_eV": 2.97}}, {"line": "Ge 3d5/2", "atom": "Ge6", "which_is": "surface Ge bonded to 3 Ge, and to C of the species", "atoms_like_it_with_itself": 1, "bond_lengths_ang": {"Ge": [2.45, 2.46, 2.5], "species C": [1.98]}, "height_over_the_clean_face's_outermost_heavy_atom_ang": -1.5, "binding_energy_eV": {"r²SCAN": 33.92, "HSE06": 34.03, "PBEsol": 33.94}, "shifts": [{"from": "the substrate's own line", "eV": {"r²SCAN": 0.08, "HSE06": 0.08, "PBEsol": 0.06}, "initial-state_part_in_r²SCAN_eV": -0.09, "final-state_part_in_r²SCAN_eV": 0.17}], "in_r²SCAN": {"bader_charge_without_and_with_the_hole_e": [0.41, 0.06], "correction_for_the_hole's_images_already_included_eV": 2.35}}, {"line": "O 1s", "atom": "O7", "which_is": "surface O bonded to H, and to Zn of the species", "atoms_like_it_with_itself": 1, "bond_lengths_ang": {"H": [0.96], "species Zn": [1.84]}, "height_over_the_clean_face's_outermost_heavy_atom_ang": -0.7, "binding_energy_eV": {"r²SCAN": 535.2, "HSE06": 535.15, "PBEsol": 535.25}, "in_r²SCAN": {"bader_charge_without_and_with_the_hole_e": [-1.28, null], "correction_for_the_hole's_images_already_included_eV": 2.55}}, {"line": "O 1s", "atom": "O8", "which_is": "surface O bonded to H and Ge, and to Zn of the species", "atoms_like_it_with_itself": 1, "bond_lengths_ang": {"H": [0.97], "Ge": [1.85], "species Zn": [2.14]}, "hydrogen_bonds": ["donated to O, 2.14 Å from the H"], "height_over_the_clean_face's_outermost_heavy_atom_ang": 0.0, "binding_energy_eV": {"r²SCAN": 536.47, "HSE06": 536.45, "PBEsol": 536.44}, "in_r²SCAN": {"bader_charge_without_and_with_the_hole_e": [-1.27, -0.81], "correction_for_the_hole's_images_already_included_eV": 2.52}}], "agreement_of_the_functionals": {"shifts_whose_sign_they_agree_on": 5, "shifts_whose_sign_they_disagree_on": 0, "other_shifts_within_0.1_eV_of_zero_in_one_or_more": 1, "their_mean_span": "0.07 eV, or 7% of the shifts' mean size"}, "clean_face's_top_atoms'_binding_energies_in_r²SCAN_eV": ["O bonded to H and Ge, 0.0 Å deep: 536.06", "Ge bonded to O and 3 Ge, 1.7 Å deep: 34.35", "Ge bonded to H and 3 Ge, 1.6 Å deep: 33.93", "Ge bonded to 4 Ge, 2.9 Å deep: 33.77"], "structure": {"about": "In Å, with z along the outward normal. The atoms with lines are numbered, and the rest of the species and the slab's nearest atoms follow.", "cell_ang": [[11.313, 0.0, 0.0], [0.0, 11.313, 0.0], [0.0, 0.0, 24.0]], "atoms": ["Zn1 0.00 0.00 0.00", "C2 3.96 1.13 -0.26", "C3 -1.16 -0.38 1.50", "C4 5.21 1.18 0.61", "C5 -2.50 -0.99 1.07", "Ge6 4.33 0.69 -2.15", "O7 0.95 0.87 -1.31", "O8 0.70 -1.90 -0.69", "H 5.93 1.92 0.26", "H 4.95 1.44 1.64", "H 5.71 0.21 0.64", "H 3.25 0.37 0.08", "H 3.43 2.08 -0.26", "H -2.36 -1.90 0.47", "H -3.12 -1.26 1.93", "H -3.08 -0.30 0.46", "H -1.33 0.52 2.08", "H -0.62 -1.08 2.15", "H 1.00 1.82 -1.15", "H 0.07 -2.61 -0.50", "Ge 1.44 -2.17 -2.36", "H -2.02 1.44 -0.81", "O 6.89 3.98 -0.57", "Ge 2.42 -0.20 -3.41", "H 6.49 -1.56 -0.87", "Ge 5.25 2.54 -3.49", "Ge 6.08 -1.10 -2.28", "O -1.43 -4.13 -0.72", "H 6.20 4.65 -0.49", "H -1.77 -4.73 -0.05", "Ge 7.16 3.53 -2.30", "Ge -0.55 2.72 -3.55", "Ge -0.37 -3.09 -3.69", "H 0.80 4.24 -0.85", "Ge -2.39 1.76 -2.27", "Ge 0.96 1.23 -4.81"]}, "run_times": ["the ground state of a slab in VASP, in PBEsol and then r²SCAN, with its answer to a field (99 atoms): 1,766 s on 16 vCPUs (AMD EPYC).", "the ground state of a slab in VASP, in PBEsol and then r²SCAN and then HSE06 (99 atoms): 1,713 s on 16 vCPUs (AMD EPYC).", "a core hole of a slab in VASP, in PBEsol and then r²SCAN, 8 runs (99 atoms): 614 to 1,096 s each on 16 vCPUs (AMD EPYC, Intel Xeon).", "a core hole of a slab in VASP, in PBEsol and then r²SCAN and then HSE06, 8 runs (99 atoms): 1,468 to 2,507 s each on 16 vCPUs (AMD EPYC)."]}